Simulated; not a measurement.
{"material": "amorphous Zr₆₃Al₂₂Cu₁₅", "family": "amorphous metals", "design": {"base": "Zr", "second": "Cu", "second_percent": 15, "third": "Al", "third_percent": 22, "fourth": null, "fourth_percent": 0}, "nominal_atomic_percent": {"Al": 22.0, "Cu": 15.0, "Zr": 63.0}, "method": "One cell of this glass, which learned potentials quenched from the melt and DFT then relaxed. One cell's values scatter about the glass's. So fast a quench leaves more disorder than a real glass has, and the composition may really crystallise or unmix. VASP then calculated the cells in r²SCAN at one k-point, without spin. A cell counts as relaxed if no force is over 0.15 eV/Å. For the moduli, our DFT code relaxed the atoms of this cell further, to a tolerance of 0.01 eV/Å, in r²SCAN at one k-point, at VASP's volume and with spin treated as in VASP. No atom moved by more than 0.06 Å. Our DFT code then relaxed the atoms again under each of six strains, at ±1%. A cell gives no moduli if an atom then moves by over 0.15 Å. One k-point is coarse for a metal, so a finer mesh could move the moduli either way. The moduli are Voigt's averages, an upper bound. Neighbours are counted within the mean of their solid-angle shells, and their means are over the atoms. The mean bond length averages each kind of bond's median. The formation energy is from the elements' crystals and molecules, whose runs had their own cutoff and k-meshes, with no correction.", "check_against_measurements": {"summary": "Against measurements on amorphous metals, this method's mean error, and its root-mean-square error in a change, were: density 3% high and 9% (31 cases); Young's modulus 9% low and 17% (58 cases, and 2 with no value). Over amorphous materials of all sorts, they were 1% high and 2% for 50 bond lengths, and 1% high and 13% for 53 coordination numbers. No formation energy or thermal conductivity was compared. Magnetisations were compared almost only for alloys rich in Fe, Co and Ni. The spins start parallel, so a dilute alloy can keep a moment here and really be no ferromagnet, as Co₄₅Y₅₅ did, with 0.12 T. Moduli for which DFT relaxed the atoms under strain, as here, weren't compared with measurements. In those that were, a learned potential proposed how the atoms shift, which relaxes them less fully, and so gives stiffer values. So this record's method is probably further below measured moduli, on average, than that comparison shows.", "properties": {"density": {"bar": "missed, with an error in a change of 9%, against a bar of 5.5% and 80% for predicting no change", "least_change_taken_as_resolved": "10%"}, "Young's modulus": {"bar": "unchecked", "least_change_taken_as_resolved": "22%"}}}, "atoms_in_the_cell": {"Al": 21, "Cu": 15, "Zr": 62}, "density_g_per_cm3": 6.076, "youngs_modulus_gpa": 64.871, "mean_coordination": 12.122, "mean_bond_length_angstrom": 3.043, "formation_energy_ev_per_atom": -0.152, "bulk_modulus_gpa": 101.29, "shear_modulus_gpa": 23.28, "failures": [], "structure_from_the_learned_potential": {"cubic_cell_side_angstrom": 12.5, "positions_angstrom": {"Al": [[0.377, 12.449, 7.476], [11.562, 8.573, 1.588], [6.787, 9.08, 7.21], [9.749, 4.384, 6.157], [3.064, 4.627, 2.443], [4.42, 6.267, 0.863], [10.251, 0.109, 5.751], [4.855, 0.838, 10.866], [11.993, 3.627, 11.515], [11.626, 1.122, 0.106], [7.03, 4.037, 6.107], [4.844, 7.759, 8.768], [12.252, 9.433, 5.309], [9.613, 6.5, 1.429], [9.72, 11.673, 11.498], [1.206, 3.942, 7.533], [0.41, 7.234, 9.317], [1.115, 9.475, 0.204], [0.427, 7.206, 4.068], [6.446, 3.016, 10.647], [4.317, 0.045, 1.035]], "Cu": [[11.438, 11.087, 0.826], [4.263, 8.708, 6.568], [6.908, 1.365, 12.435], [1.026, 2.303, 4.087], [1.719, 8.042, 6.063], [8.193, 12.113, 4.289], [7.117, 7.333, 9.065], [1.012, 4.972, 9.739], [4.599, 12.281, 7.007], [9.715, 4.985, 11.342], [5.663, 10.739, 5.57], [5.477, 5.227, 7.948], [6.024, 1.176, 2.419], [4.887, 9.171, 3.959], [7.523, 2.895, 1.822]], "Zr": [[2.587, 1.533, 6.409], [8.866, 2.152, 7.641], [5.837, 6.686, 5.66], [0.258, 1.995, 9.411], [5.847, 1.361, 5.089], [6.664, 11.122, 12.099], [10.974, 4.352, 8.837], [3.867, 9.354, 1.457], [3.419, 3.266, 9.491], [10.156, 7.821, 4.009], [10.323, 12.247, 8.716], [10.438, 10.809, 3.416], [8.371, 9.852, 9.575], [1.404, 12.274, 1.61], [3.42, 1.959, 3.113], [5.589, 8.415, 11.564], [5.181, 5.532, 10.616], [8.581, 6.895, 6.654], [11.228, 4.82, 3.652], [9.726, 9.75, 6.531], [6.469, 11.047, 2.534], [10.037, 3.504, 1.253], [3.704, 11.68, 3.864], [1.506, 6.828, 1.583], [7.619, 11.924, 6.989], [2.745, 0.115, 9.066], [8.272, 5.425, 3.706], [11.895, 6.402, 11.967], [5.682, 2.132, 7.982], [7.963, 4.759, 9.036], [2.664, 7.41, 11.105], [7.261, 4.977, 0.276], [0.631, 3.393, 1.644], [2.478, 9.415, 8.909], [8.93, 9.569, 1.111], [1.451, 9.652, 3.147], [9.479, 2.258, 10.901], [4.121, 3.978, 5.839], [2.45, 10.624, 6.296], [4.763, 3.09, 0.501], [7.61, 9.173, 4.496], [5.741, 4.321, 3.271], [10.134, 7.293, 9.077], [3.414, 7.127, 4.022], [2.123, 1.498, 11.886], [5.367, 10.725, 9.127], [6.673, 7.604, 2.09], [12.238, 9.699, 8.063], [1.507, 4.783, 4.851], [7.541, 0.366, 9.812], [0.603, 12.163, 4.674], [8.746, 2.315, 4.247], [0.317, 11.671, 10.672], [11.277, 1.307, 3.064], [2.243, 4.631, 12.012], [11.283, 9.213, 10.985], [3.365, 10.798, 11.436], [11.768, 2.457, 6.171], [11.889, 6.512, 6.594], [8.492, 7.386, 11.434], [8.862, 0.36, 1.475], [2.748, 6.264, 7.702]]}}, "structure_relaxed_by_dft": {"cubic_cell_side_angstrom": 12.517, "positions_angstrom": {"Al": [[0.512, 12.147, 7.627], [11.55, 8.569, 1.617], [6.827, 8.942, 7.333], [9.846, 4.425, 6.034], [2.984, 4.696, 2.326], [4.41, 6.298, 0.851], [10.182, 0.197, 5.658], [4.917, 0.883, 10.927], [12.039, 3.453, 11.467], [11.656, 1.082, 0.156], [7.079, 4.221, 6.065], [4.792, 8.052, 9.149], [12.262, 9.282, 5.441], [9.616, 6.552, 1.506], [9.79, 11.695, 11.446], [1.374, 3.922, 7.502], [0.336, 7.164, 9.529], [1.129, 9.655, 0.338], [0.437, 7.058, 4.183], [6.497, 3.029, 10.587], [4.242, 0.02, 1.072]], "Cu": [[11.455, 11.119, 0.791], [4.219, 8.222, 6.73], [7.055, 1.514, 12.389], [1.208, 1.812, 3.986], [1.728, 7.907, 6.216], [8.273, 12.223, 4.015], [7.132, 7.417, 9.315], [0.879, 4.849, 9.7], [4.621, 12.4, 6.676], [9.589, 4.905, 11.159], [5.433, 10.32, 5.879], [5.681, 6.073, 7.707], [6.119, 1.062, 2.321], [4.749, 9.173, 3.954], [7.397, 2.994, 1.894]], "Zr": [[2.597, 1.564, 6.356], [8.84, 2.199, 7.507], [6.161, 6.925, 5.182], [0.347, 1.899, 9.311], [5.88, 1.736, 4.94], [6.743, 11.295, 12.12], [10.926, 4.294, 8.753], [3.75, 9.432, 1.445], [3.475, 3.2, 9.52], [10.174, 7.796, 4.06], [10.363, 12.295, 8.623], [10.557, 10.815, 3.42], [8.439, 9.878, 9.624], [1.361, 12.269, 1.765], [3.541, 2.092, 3.075], [5.708, 8.48, 11.803], [5.151, 5.55, 10.573], [8.77, 6.933, 6.745], [11.162, 4.88, 3.457], [9.672, 9.941, 6.546], [6.364, 10.935, 2.508], [9.972, 3.449, 1.136], [3.631, 11.789, 3.967], [1.338, 6.831, 1.591], [7.397, 12.05, 6.695], [2.878, 0.152, 9.111], [8.315, 5.429, 3.642], [11.758, 6.144, 12.071], [5.735, 2.125, 7.871], [7.841, 4.8, 8.894], [2.658, 7.522, 11.261], [7.289, 5.032, 0.2], [0.612, 3.388, 1.62], [2.259, 9.382, 8.974], [8.912, 9.657, 1.183], [1.506, 9.549, 3.316], [9.537, 2.179, 10.852], [4.185, 4.348, 6.054], [2.608, 10.453, 6.346], [4.801, 3.125, 0.463], [7.732, 9.402, 4.591], [5.63, 4.555, 3.239], [10.058, 7.177, 9.282], [3.35, 7.004, 4.124], [2.156, 1.525, 11.887], [5.334, 10.88, 8.886], [6.704, 7.663, 2.151], [11.891, 9.528, 8.178], [1.426, 4.43, 4.715], [7.572, 0.322, 9.688], [0.485, 11.981, 4.812], [8.788, 2.401, 4.184], [0.358, 11.653, 10.662], [11.277, 1.422, 3.117], [2.173, 4.659, 11.942], [11.352, 9.122, 11.138], [3.512, 10.773, 11.365], [11.851, 2.419, 6.223], [12.028, 6.384, 6.724], [8.558, 7.527, 11.615], [8.916, 0.347, 1.391], [2.775, 6.289, 8.154]]}}, "run_times": ["tight r²SCAN relaxation in our DFT code, 6 runs (98 to 102 atoms): 38 to 90 s each on 16 vCPUs (AMD EPYC).", "r²SCAN relaxations in our DFT code at a strain of each sign, 23 runs (98 to 102 atoms): 67 to 320 s each on 16 vCPUs (AMD EPYC, Intel Xeon)."]}